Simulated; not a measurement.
{"formula": "Gd2Fe17", "space_group": "R-3m", "property": "optical response and colour of a metal", "method": {"name": "r²SCAN", "program": "dft", "known_error": "In our tests on 21 metals, its reflectance near 633 nm missed the measured one by 4 percentage points in the median, but by 19 to 28 in copper, TiN and AuAl₂, and in an earlier test by 38 in VN."}, "notes": ["The spectrum is that of independent particles, without local fields or spin–orbit coupling. The free electrons' damping isn't calculated, but taken as 0.1 eV. The transitions between bands are smeared by 0.1 eV, and their lifetimes, which would smooth peaks and dips, are left out.", "A reflectance is a flat surface's at normal incidence, and the colour is that of its mirror reflection in daylight. They and ε are means over polarisations. The film is free-standing and has that mean ε, and the sunlight is AM1.5G. The sphere is far smaller than the wavelength, and a value for a range is a mean over photon energy. The dip is the lowest clear local minimum from 390 to 750 nm, and its place is only rough.", "These are the figures of the magnetic order that is given, and can change much with that order. The plasma energy and colour can be far off if the moments are false. r²SCAN misplaces the f levels of Gd, so the transitions from or to them are unreliable.", "The lowest plasmon is taken as the first energy at which ε₁ rises through zero with an ε₂ under 2, or under 5 if that zero is sharp. The strongest peak of energy loss can lie far higher. Over 8 eV ε₁ often grazes zero, so the plasmon can be many eV wide, and another zero could have counted. Its energy hasn't been tested against measurement.", "The remaining notes are on the crystal's structure and ground state.", "r²SCAN puts the magnetic metals Cr, Fe and Co too low in energy beside many of their compounds, so one that has been made can seem unstable, most of all where that element is among its competing phases.", "r²SCAN can give a metal moments that are too large, or that the real one lacks, and can choose the wrong order."], "structure": {"cell": {"a": 8.582, "c": 12.369}, "sites": [["Gd", "6c", 0, 0, 0.3402], ["Fe", "6c", 0, 0, 0.0966], ["Fe", "9d", 0.5, 0, 0.5], ["Fe", "18f", 0.2918, 0, 0], ["Fe", "18h", 0.166, 0.834, 0.1783]], "relaxed_in": "r²SCAN", "starting_structure": "a measured one from the Crystallography Open Database"}, "values": {"unscreened_plasma_energy_of_free_electrons_eV": 3.27, "polarisation_of_plasmon_and_onset": "none, as they are those of the mean ε", "lowest_plasmon_eV": 8.69, "interband_onset_eV": null, "reflectance_percent": {"450 nm": 52, "550 nm": 53, "633 nm": 55, "650 nm": 55}, "permittivity_at_633_nm": {"ε1": -0.57, "ε2": 21}, "dip_in_reflectance": {"wavelength_nm": 430, "reflectance_percent": 51}, "interband_ε2": {"0.5 eV": 86, "0.75 eV": 53, "1 eV": 35, "1.25 eV": 28, "1.5 eV": 23, "2 eV": 20, "3 eV": 17, "5 eV": 6.2}, "plasmonic_quality_−ε1/ε2_at_633_nm": 0.03, "colour_CIELAB": {"L*": 78, "a*": 1, "b*": 1, "C*": 1}, "sunlight_absorbed_by_an_opaque_piece_percent": 41, "daylight_through_a_10_nm_film_percent": 23, "width_of_hyperbolic_range_eV": 0.0, "absorption_of_a_small_sphere_in_water_um2_per_um3": {"400 to 700 nm": 14, "700 to 1350 nm": 5.4}, "mean_interband_ε2_from_800_to_2500_nm": 40}, "ground_state": {"method": "r²SCAN", "program": "dft", "energy_above_hull_meV_per_atom": 5, "magnetic_order": "ferrimagnetic"}, "notes_on_the_results": {"notes": ["The free electrons' plasma energy is 3.27 eV (3.2 across c and 3.3 along c). The mean ε₁ first rises through zero at 1.63 eV, but with an ε₂ of 23 that is too damped to count as a plasmon. The lowest zero that is sharp, or has little loss, is the plasmon at 8.69 eV.", "The mean ε₂ of the transitions between bands is already over 1 at 0.3 eV, the lowest energy that is looked at, so no onset is given. A clear window, in which it stays under 1 just above the plasmon, is looked for only where the plasmon lies under 5 eV.", "At 633 nm, depending on the polarisation, it reflects 54% across c and 57% along c, a contrast of 3 points.", "The absorption of a small sphere of it in water has no strong, clear peak between 0.5 and 5 eV, but rises to 86 μm² per μm³ by 5 eV. The sphere's plasmon needs ε₁ near −3.5 and a small ε₂.", "From 2.01 eV to 2.49 eV, ε₁ is negative for one polarisation and positive for another, and that is the widest of several such stretches. But to count as hyperbolic it has to be larger in size than ε₂ in both, and no such range is 0.05 eV wide. Within that stretch it comes nearest at 2.32 eV, where ε is 0.68 + 19i across c and −0.70 + 20i along c."]}, "run_times": {"this_property": ["r²SCAN single point with independent-particle optics (19 atoms, 400 k-points, 361 bands, k·p interpolation between the k-points, spin-polarised): 4.5 min on 16 vCPUs (AMD EPYC)."]}}